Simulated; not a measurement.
{"formula": "Li3BS3", "space_group": "Pnma", "property": "spin–orbit splittings at the band edges", "method": {"name": "r²SCAN with spin–orbit coupling", "program": "our DFT code", "known_error": "In our tests on 11 semiconductors with no atom heavier than tellurium, r²SCAN's split-off energies were typically 5% under the measured ones (in Carrier and Wei, arXiv:cond-mat/0403409), while its gaps are usually too narrow, and its spin splittings have had only one test against measurement (Sakano et al., arXiv:1205.3005)."}, "notes": ["The bands, and so the gap, were made self-consistent with spin–orbit coupling, with no atom moved.", "The crystal has an inversion, which with time reversal keeps every level twofold, so no band's spins are split.", "Coordinates of k are in the reciprocal axes of the conventional cell.", "The remaining notes are on the crystal's structure and ground state.", "The gap in r²SCAN is typically 20 to 30% too narrow, by our tests."], "caution": "The crystal's structure or ground state is in some doubt; see the notes after the results.", "structure": {"cell": {"a": 8.117, "b": 10.099, "c": 6.164}, "sites": [["Li", "4c", 0.0045, 0.25, 0.0479], ["Li", "8d", 0.17, 0.5095, 0.6039], ["B", "4c", 0.3809, 0.25, 0.8824], ["S", "4c", 0.2976, 0.25, 0.1584], ["S", "8d", 0.078, 0.5939, 0.2417]], "relaxed_in": "r²SCAN", "starting_structure": "a measured one from the Crystallography Open Database"}, "values": {"r²SCAN_gap_without_the_coupling_eV": 3.47, "r²SCAN_gap_with_the_coupling_eV": 3.47, "valence_top_at": "near k = (0, 0, 0.33)", "conduction_bottom_at": "zone-boundary point k = (0, 0, 0.5)", "valence_spin_splitting_meV": 0, "valence_spin_splitting_coefficient_α_eV_Å": 0, "conduction_spin_splitting_meV": 0, "conduction_spin_splitting_coefficient_α_eV_Å": 0}, "ground_state": {"method": "r²SCAN", "program": "our DFT code", "energy_above_hull_meV_per_atom": 0, "magnetic_order": "none"}, "notes_on_the_results": {"notes": ["Without the coupling, neither edge is a threefold level that lies clear of the other bands, so no split-off energy is given.", "The remaining notes are on the crystal's structure and ground state.", "Only estimates put some other structures of this formula higher, so one may still be lower. They rest partly on a stored DFT result in ABINIT's r²SCAN, shifted by a fit to the scale of our DFT code's r²SCAN, and partly on a structure that a learned potential relaxed, and DFT didn't."]}, "run_times": {"this_property": ["Our DFT code, r²SCAN+SOC single point with band energies (28 atoms, 24 k-points, with a search for the band edges over many further k-points): 22 s on 16 vCPUs (AMD EPYC)."]}}